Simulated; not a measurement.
{"formula": "Fe2Rh", "space_group": "Cmmm", "property": "orbital make-up of the electronic states", "method": {"name": "r²SCAN, with Löwdin's projections of the states", "program": "our DFT code", "known_error": "In our tests on 61 crystals, our DFT code and VASP agreed within 0.05 eV on a centre and 1 point on a share nine times in ten, but another choice of orbitals often changes a share by 10 to 60% of itself, and typically moves a centre by 0.1 eV, or by 0.3 for an early metal's d and 0.7 for a metal's p."}, "notes": ["Our DFT code projects the states on free atoms' orbitals, made orthogonal by Löwdin's method, and our own script averages over energy, so counts and shares are approximate.", "A shell's centre is the mean energy of the middle 80% of its filled states, over all its element's atoms, and its marks are the means around their 10% and 90% points. Its count includes its share of the bonds, so a formally empty shell has one too.", "Energies are from the Fermi level, and states are counted down to −12 eV. A shell may have gaps between its marks, so its centre is a mean and needn't be a level. Weight in a distant band can pull a mark far out, and the centre too.", "Densities of states are of both spins, and are converged to about 5%, except beside narrow peaks and in dips. Those at the Fermi level are averaged over about 0.1 eV, so beside a steep edge they take in its tail.", "The rest of the states lies in shells that aren't named, such as most elements' outer s, or in no orbital, as between the atoms. Most metals' empty p shells aren't projected on, so their neighbours' counts and shares take in part of that weight.", "The remaining notes are on the crystal's structure and ground state.", "r²SCAN can give a metal moments that are too large, or that the real one lacks, and can choose the wrong order."], "caution": "The crystal's structure or ground state is in some doubt; see the notes after the results.", "structure": {"cell": {"a": 4.185, "b": 12.511, "c": 2.946}, "sites": [["Fe", "2a", 0, 0, 0], ["Fe", "2c", 0.5, 0, 0.5], ["Fe", "4i", 0, 0.3388, 0], ["Rh", "4j", 0, 0.1669, 0.5]], "relaxed_in": "r²SCAN", "starting_structure": "a calculated one from the Alexandria database"}, "values": {"filled_shells": {"Fe 3d": {"electrons_per_atom": 6.6, "centre_eV": -3.14, "lower_mark_eV": -5.2, "upper_mark_eV": -1.0}, "Rh 4d": {"electrons_per_atom": 8.4, "centre_eV": -3.17, "lower_mark_eV": -5.4, "upper_mark_eV": -1.3}}, "states_at_the_fermi_level_per_eV_per_atom": 0.22, "mean_states_per_eV_per_atom_in_ranges_from_the_fermi_level": {"−1.5 to 0 eV": 0.89, "−0.3 to 0 eV": 0.31, "0 to 0.3 eV": 0.28, "0 to 1.5 eV": 0.88}, "shares_at_the_fermi_level_percent": {"Fe 3d": 59, "Rh 4d": 16, "the rest": 25}, "states_at_the_fermi_level_per_eV_per_atom_of_its_element": {"Fe 3d": 0.2, "Rh 4d": 0.11}}, "ground_state": {"method": "r²SCAN", "program": "our DFT code", "energy_above_hull_meV_per_atom": 0, "magnetic_order": "ferromagnetic"}, "notes_on_the_results": {"notes": ["Within 1.5 eV of the Fermi level the density of states, per eV and atom and averaged over about 0.1 eV, is highest (1.56) at −1.35 eV. Within 1.5 eV of the Fermi level it is lowest (0.22) at +0.05 eV.", "The remaining notes are on the crystal's structure and ground state.", "The ground state leaves out spin–orbit coupling, which is strong on Rh, and can change or remove the moments, and with them the order and any gap."]}, "run_times": {"this_property": ["Our DFT code, r²SCAN single point with density of states (6 atoms, 972 k-points, 6,358-point k-mesh for the density of states, spin-polarised): 50 s on 16 vCPUs (AMD EPYC)."]}}